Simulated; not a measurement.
{"fragment": "H", "formula": "H", "covered_by": "Me-amd*, 4 in the cell, or 2.2 a nm²", "abbreviations": {"Me-amd": "N,N'-dimethylacetamidinate, C4H9N2"}, "face": "θ-CuAl₂(001)", "about": "Part of a network of reactions for the thermal atomic layer deposition of CuAl2 on itself. The slab was cut from the crystal at rev-vdW-DF2's lattice (a = 6.044, c = 4.870 Å), and is 7.1 Å thick, with its lowest 55% of atoms held and Al outermost. In rev-vdW-DF2 it had the lowest surface energy of 29 endings of 9 low-index faces that aren't polar, each in its smallest cell, at chemical potentials midway between those of the film's equilibria with its two neighbouring solids. In rev-vdW-DF2's tests of this slab with Cl, CO and an adatom, a finer k-mesh than the energies' moved an energy of adsorption by up to 0.07 eV (5.8%), a wider cell (where the site was the same) by 0.02 eV (1.8%), and more held layers by 0.10 eV (8.0%), where the percentages are of those energies' mean size. The film is taken to be this form of the crystal, though it may grow in another, or be amorphous.", "method": "Plane-wave PAW DFT in our DFT code. rev-vdW-DF2 made the structures and vibrations, from starts that learned potentials proposed, and r²SCAN+rVV10, optB88-vdW and RPBE are single points on those structures. optB88-vdW is close kin to rev-vdW-DF2, so their agreement shows little. RPBE has no dispersion, so it binds large fragments too weakly, to the slab and to each other. A star marks what is adsorbed. Energies are electronic, with no zero-point energy unless they say so. PET-MAD ran with D3 dispersion. The slab is Al80Cu30, with its lowest 60 atoms held, in a cell of 1.83 nm² by 25 Å, with a dipole correction. Its k-mesh is 2×2 shifted for structures and 3×3 for energies, which are extrapolated from a Gaussian smearing of 0.2 eV. Each energy had a search for lower electronic states. rev-vdW-DF2's also tested for a magnet, and the other methods have spin only where it found one. In a bond or a structure the slab's atoms are marked (s) and the layer's (l), and z is from the slab's highest atom under the layer alone. Atoms count as bonded within 1.22 times the sum of their covalent radii plus 0.1 Å, and hollows of different stacking aren't told apart. Wavenumbers are with the slab held still, so by the reduced mass the stretch of a bond to one of its atoms is too low, by up to about half where that atom is much the lighter. The layer is held still too, so the stretch of a heavy atom's bond to one of its light atoms can be several times too low. The layer's copies are spectators, and whatever the equation names is added to them. Every structure has that same count, which stay whole on the slab but are arranged anew, and its energy is taken against the layer alone, as its own search arranged it, which needn't be the lowest way. What is added can squeeze the spectators into the rest of a small cell, which can cost more than on a wide face at this coverage. Only a metal atom that is added, bare or in a complex, may bond to spectators, and not if one of its ligands is their like. Any other bond to one counts as another species, and so as another step. Whether such a layer would form, or last at a process's temperature, isn't tested here.", "the_layer_alone_in_rev-vdW-DF2": {"copies_by_their_bonds": {"N to 1 Al (×2)": 4}}, "known_errors": ["Against 9 binding energies of H, O and small molecules on Ru, Rh and Ir, derived from measurements, the mean absolute error was 0.33 eV (29% of the mean size) in rev-vdW-DF2, 0.49 (43%) in r²SCAN+rVV10, 0.33 (29%) in optB88-vdW and 0.29 (25%) in RPBE. In rev-vdW-DF2, all of them were too strong. RPBE's error is mostly that of NH₃ and two alkanes, which it binds too weakly or not at all. In rev-vdW-DF2, 7 differences between them of over 0.2 eV (0.61 on average) were 25% off, and 100% had the right sign. So rev-vdW-DF2 missed our pass mark (0.2 eV and 25%, with differences under 50% off and 85% right in sign). Trends between faces are barely tested. No measured case had a halogen, a precursor or a large ligand, or was on Mo or a compound.", "That check is of clean faces. Among spectators only two values were checked, water's binding among O on Ru and CO's barrier to burning among O on Rh (with 0.44 of a layer, against the measured 0.5), and the mean absolute error was 0.18 eV (20% of the mean size) in rev-vdW-DF2, 0.33 (37%) in r²SCAN+rVV10, 0.18 (21%) in optB88-vdW and 0.27 (30%) in RPBE. These are too few for a pass.", "A lower arrangement may exist. A fragment that is no step's reactant has seldom had such a start.", "Of 161 random states and tops on covered faces, a search twice as long from another seed found one lower by over 0.1 eV for 29 (18%), by 1.12 eV at most, and only a higher one for 25. It found one for 1 of the 2 that had none.", "In 14 random cases with no spin in the narrower cells, VASP's r²SCAN+rVV10 gave the saddles' heights over their two ends within 0.008 eV of this program's on average (1.0% of their mean size), and 0.04 eV at worst."], "search": "The learned potential PET-MAD relaxed 66 starts, and then 32 changes to the lowest. Some were set aside, as a spectator broke up (4 starts). Another learned potential relaxed the lowest again. DFT relaxed 4 of the proposed structures.", "reaction": "0.5 H2(g) → H*", "its_energy_eV": {"covered": {"rev-vdW-DF2": -0.27, "r²SCAN+rVV10": -0.26, "optB88-vdW": -0.33, "RPBE": -0.12, "range": "0.21 eV, 86% of their mean size (0.07 eV without RPBE)", "signs": "agree"}, "clean": {"rev-vdW-DF2": -0.09, "r²SCAN+rVV10": -0.07, "optB88-vdW": -0.14, "RPBE": -0.03}}, "rise_from_the_clean_face_eV": {"rev-vdW-DF2": -0.18, "r²SCAN+rVV10": -0.19, "optB88-vdW": -0.19, "RPBE": -0.09, "range": "0.10 eV, 62% of their mean size (0.01 eV without RPBE)", "signs": "agree"}, "in_rev-vdW-DF2": {"bonded": "H to 1 Al", "bonded_on_the_clean_face": "H to 1 Al", "bonds_to_the_slab_Å": {"H1–Al(s)": [1.64]}, "bader_charge_e": -0.71, "work_function_eV": {"the_layer_alone": 2.29, "with_it": 2.38}, "wavenumbers_cm-1": "423 522 1615", "to_the_nearest_spectators_Å": ["H1–C(l) 3.06", "H1–N(l) 3.10", "H1–H(l) 5.72"], "structure_Å": "H1 0.00 0.00 1.65; Al(s) 0.32 -0.17 0.05; C(l) -2.34 -1.71 2.61; N(l) 2.43 1.92 1.82; H(l) 2.72 -4.39 4.11"}, "notes": ["Some of the clean face's values are from a cell of another width."], "run_times": ["a search for a fragment's layers with the learned potential PET-MAD (230 atoms): 6,052 s on 16 vCPUs (AMD EPYC).", "anneals by molecular dynamics, and relaxations with a learned potential, and not DFT (170 atoms): 183 s on one shared H100.", "relaxations with a learned potential, and not DFT, 2 runs (170 to 171 atoms): 2 to 3 s each on one shared H100.", "rev-vdW-DF2 relaxation of a slab in our DFT code, 9 runs (170 to 171 atoms): 156 to 392 s each on 16 vCPUs (AMD EPYC, Intel Xeon).", "rev-vdW-DF2 single point on a slab in our DFT code, with a search for lower electronic states, 5 runs (170 to 171 atoms): 59 to 453 s each on 16 vCPUs (AMD EPYC, Intel Xeon).", "a search for a fragment's poses with the learned potential PET-MAD (111 atoms): 78 s on 16 vCPUs (AMD EPYC).", "a search for a fragment's poses among spectators with the learned potential PET-MAD (171 atoms): 895 s on 16 vCPUs (Intel Xeon).", "r²SCAN+rVV10 single point on a slab in our DFT code, with a search for lower electronic states, 2 runs (170 to 171 atoms): 465 to 474 s each on 16 vCPUs (Intel Xeon).", "optB88-vdW single point on a slab in our DFT code, with a search for lower electronic states, 2 runs (170 to 171 atoms): 87 to 120 s each on 16 vCPUs (AMD EPYC, Intel Xeon).", "RPBE single point on a slab in our DFT code, with a search for lower electronic states, 2 runs (170 to 171 atoms): 62 to 101 s each on 16 vCPUs (AMD EPYC, Intel Xeon).", "rev-vdW-DF2 force constants of an adsorbate by finite differences in our DFT code (171 atoms): 133 s on 16 vCPUs (AMD EPYC)."]}